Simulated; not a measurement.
{"formula": "CeHf7O16", "space_group": "P1", "property": "Seebeck coefficient against doping and temperature", "of": {"carriers": "electrons"}, "method": {"name": "Boltzmann equation at a constant relaxation time, on HSE06's bands with spin–orbit coupling, as our own script fitted them to its levels and r²SCAN's", "program": "The DFT code and BoltzTraP2 26.3.1", "known_error": "In our only tests with gaps over 1 eV in r²SCAN, on three oxides and TiCoSb, whose gaps reach 2.2 eV, it fell short of all 14 measured coefficients, typically by a third."}, "notes": ["BoltzTraP2 interpolated the bands from 120 k-points that symmetry leaves distinct, and misses further points near the edges by about 1 meV.", "Each mass is that of one parabolic band with as many electrons and the same conductivity or Seebeck coefficient.", "The values without an axis are for grains of all orientations side by side. In so low a symmetry the axes are the conductivity's principal ones, which are found anew at each doping and temperature.", "While one sign of carrier conducts, the coefficient depends on how the relaxation time changes with energy, and not on its length. The second set of values has scattering in proportion to the density of states, which in doped crystals missed measurements by more, nearly always falling short, and sometimes had the wrong sign.", "Doping only moves the Fermi level in the static crystal's bands, which is crude at 10²¹ per cm³. Phonon drag and polarons are left out, and whether the crystal can be so doped or so heated isn't calculated.", "The remaining notes are on the crystal's structure and ground state.", "The gap in r²SCAN is typically 20 to 30% too narrow, by our tests.", "With spin–orbit coupling a gap in r²SCAN is usually too narrow, so it needn't be nearer the real one than the gap without."], "caution": "Some of these results are doubtful; see the notes after them.", "values": {"net_doping_per_cm3": [1e+18, 1e+19, 1e+20, 1e+21], "seebeck_coefficient_microvolt_per_K": {"300 K": [-808, -609, -411, -210], "600 K": [-851, -653, -454, -255], "900 K": [-870, -671, -473, -273]}, "seebeck_coefficient_with_scattering_by_density_of_states_microvolt_per_K": {"300 K": [-840, -641, -443, -244], "600 K": [-873, -674, -476, -276], "900 K": [-885, -686, -488, -288]}, "seebeck_coefficient_by_axis_microvolt_per_K": {"best conducting": {"300 K": [-792, -593, -394, -190], "600 K": [-830, -631, -433, -236], "900 K": [-868, -670, -471, -273]}, "second": {"300 K": [-824, -625, -427, -229], "600 K": [-859, -661, -462, -259], "900 K": [-868, -669, -471, -274]}, "third": {"300 K": [-818, -620, -421, -222], "600 K": [-870, -672, -474, -274], "900 K": [-874, -676, -477, -271]}}, "conductivity_over_relaxation_time_1e18_per_ohm_m_s": {"300 K": [4.4e-05, 0.00044, 0.0044, 0.04], "600 K": [2.7e-05, 0.00027, 0.0027, 0.026], "900 K": [2.1e-05, 0.00021, 0.0021, 0.02]}, "conductivity_over_relaxation_time_by_axis_1e18_per_ohm_m_s": {"best conducting": {"300 K": [6e-05, 0.0006, 0.0059, 0.053], "600 K": [3.1e-05, 0.00031, 0.0031, 0.029], "900 K": [2.2e-05, 0.00022, 0.0022, 0.022]}, "second": {"300 K": [4e-05, 0.0004, 0.0039, 0.037], "600 K": [2.8e-05, 0.00028, 0.0028, 0.027], "900 K": [2.1e-05, 0.00021, 0.0021, 0.02]}, "third": {"300 K": [3.3e-05, 0.00033, 0.0032, 0.03], "600 K": [2.3e-05, 0.00023, 0.0023, 0.022], "900 K": [1.9e-05, 0.00019, 0.0019, 0.018]}}, "fermi_level_above_the_conduction_band_bottom_eV": {"300 K": [-0.22, -0.16, -0.1, -0.04], "600 K": [-0.46, -0.34, -0.23, -0.1], "900 K": [-0.71, -0.54, -0.36, -0.17]}, "conductivity_mass_in_electron_masses": {"300 K": [640, 640, 650, 710], "600 K": [1000, 1000, 1000, 1100], "900 K": [1400, 1400, 1400, 1400]}, "seebeck_mass_in_electron_masses": {"300 K": [11, 11, 11, 10], "600 K": [8.0, 8.0, 7.9, 7.6], "900 K": [6.1, 6.1, 6.1, 5.9]}, "highest_power_factor_over_relaxation_time_1e10_W_per_m_K2_s": {"300 K": 0.18, "600 K": 0.17, "900 K": 0.15}, "doping_at_that_power_factor_per_cm3": {"300 K": 1e+21, "600 K": 1e+21, "900 K": 1e+21}, "seebeck_coefficient_at_that_power_factor_microvolt_per_K": {"300 K": -210, "600 K": -255, "900 K": -273}, "gap_of_these_bands_eV": 3.56}, "structure": {"cell": {"a": 7.175, "b": 7.263, "c": 7.323, "alpha": 60.39, "beta": 60.82, "gamma": 89.68}, "sites": [["Ce", "1a", 0.0023, 0.0022, -0.0019], ["Hf", "1a", 0.0262, 0.5426, 0.9484], ["Hf", "1a", 0.0468, 0.026, 0.4463], ["Hf", "1a", 0.4942, 0.0048, 0.5104], ["Hf", "1a", 0.5095, 0.4938, 0.0093], ["Hf", "1a", 0.522, 0.0413, 0.9453], ["Hf", "1a", 0.5367, 0.5188, 0.4494], ["Hf", "1a", 0.9918, 0.5157, 0.5098], ["O", "1a", 0.0025, 0.3403, 0.8346], ["O", "1a", 0.1247, 0.8931, 0.7357], ["O", "1a", 0.1734, 0.8742, 0.2228], ["O", "1a", 0.1776, 0.3576, 0.1166], ["O", "1a", 0.3072, 0.4824, 0.3537], ["O", "1a", 0.3712, 0.6757, 0.6178], ["O", "1a", 0.4018, 0.1703, 0.697], ["O", "1a", 0.4065, 0.116, 0.2439], ["O", "1a", 0.4896, 0.8112, 0.8515], ["O", "1a", 0.6162, 0.3974, 0.7494], ["O", "1a", 0.6561, 0.8439, 0.1289], ["O", "1a", 0.6726, 0.3887, 0.2016], ["O", "1a", 0.8153, 0.0088, 0.3499], ["O", "1a", 0.8731, 0.1701, 0.6353], ["O", "1a", 0.8761, 0.6771, 0.7083], ["O", "1a", 0.8963, 0.6036, 0.2544]], "relaxed_in": "r²SCAN", "starting_structure": "an ordered model of a disordered alloy, made by putting other elements into a structure from the Materials Project or the Crystallography Open Database and relaxing it with the learned potential PET-OMat"}, "ground_state": {"method": "r²SCAN", "program": "dft", "energy_above_hull_meV_per_atom": 44, "magnetic_order": "none"}, "notes_on_the_results": {"notes": ["The electrons are so heavy that they may hop rather than move in bands, which the calculation assumes.", "The bands are r²SCAN's, corrected by a fit to HSE06's own levels at 44 k-points. Near the edges the fit misses a point that is left out of it by about 3 meV, on average.", "The bands have a gap of 3.56 eV, against a gap of 2.04 eV in r²SCAN with spin–orbit coupling. HSE06 places f bands only roughly, so these results would be unreliable if the narrow f bands of Ce lay near a band edge, which this calculation doesn't tell.", "Within 0.3 eV of their bottom, the conduction bands have minima at Γ (one valley), at the zone-boundary point k = (0.5, 0, 0.5) (one valley, 0.06 eV higher) and at the zone-boundary point k = (0.5, −0.5, 0) (one valley, 0.15 eV higher). Here k is in the reciprocal axes of the conventional cell. Valleys with a barrier of under 15 meV between them count as one.", "The electrons are so heavy that their band is probably the f band of Ce, so these values are unreliable.", "The highest power factor is sought among the dopings of 10¹⁷ to 10²¹ per cm³ that give the coefficient the carriers' own sign, and leave the Fermi level within 0.5 eV of the gap. At 300, 600 and 900 K it is still rising at one of those limits.", "The remaining notes are on the crystal's structure and ground state.", "The ground state's band edges weren't searched for again with spin–orbit coupling, so its gap with that may be too wide."]}, "run_times": {"this_property": ["r²SCAN+SOC single point with band energies, 6 runs (24 atoms, 36 k-points): from 2.5 min (bands at 14 k-points) to 3.6 min (bands at 38 k-points) on 16 vCPUs (AMD EPYC), summing to 19 min.", "Gaussian-process model of a hybrid's correction to the bands, 3 runs: 1 to 3 s each on 4 vCPUs, summing to 6 s.", "HSE06+SOC single point with band energies, 5 runs (24 atoms, 3×3×3 k-mesh, bands at 6 k-points, light settings): 14 to 16 min each on 32 vCPUs (AMD EPYC), summing to 74 min.", "BoltzTraP2, band interpolation and Boltzmann transport (24 atoms, 38 bands, 120 irreducible k-points): 11 s on 4 vCPUs (Intel Xeon).", "BoltzTraP2, band interpolation and search for valleys (24 atoms, 38 bands, 120 irreducible k-points): 3 s on 4 vCPUs (Intel Xeon).", "Together these used 45 vCPU-hours."]}}